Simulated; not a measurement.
{"formula": "HgCd2O3", "space_group": "R-3m", "property": "point defect", "of": {"defect": "In on Cd's site"}, "method": {"name": "HSE06 supercell at one k-point, with the atoms held where r²SCAN left them after a search in PBEsol, and corrected for its size", "program": "VASP 6.6.1, with our DFT code for the band gap and the permittivities, and pydefect 0.10.1 for the correction", "known_error": "Twenty donors' levels were 0.13 eV from measured ones on average, but the eight deeper than 0.1 eV were 0.3 off and the worst 1.2."}, "notes": ["Charges from +1 to −1 were calculated, in a supercell of 54 atoms whose images lie 10.3 Å apart. There, at one mean-value k-point, away from Γ, VASP relaxed ten defect structures with PBEsol, and then, with r²SCAN, the best at each charge that the defect held. A relaxation stops, often at its first step in the second functional, once it is predicted to gain under 4 meV more in the first or 8 meV in the second, and that gain is counted. One that runs out of steps may have up to 50 meV left. The size correction (after Kumagai and Oba) uses a static permittivity of 11.8 to 12.6 by axis.", "Only the nearest neighbours are listed, so longer bonds may be left out.", "A shallow level's depth isn't the hybrid's own, since the model takes its mass and permittivity from the study in r²SCAN.", "The remaining notes are on the crystal's structure and ground state.", "The gap of an oxide of Zn, Cd, In or tetravalent Sn in r²SCAN is often half the real one."], "caution": "Some of these results are doubtful; see the notes after them.", "structure": {"cell": {"a": 3.42, "c": 26.827}, "sites": [["Hg", "3a", 0, 0, 0], ["Cd", "6c", 0, 0, 0.2161], ["O", "3b", 0, 0, 0.5], ["O", "6c", 0, 0, 0.0736]], "relaxed_in": "r²SCAN", "starting_structure": "a calculated one from the Alexandria database"}, "values": {"host_band_gap_eV": 1.31, "stable_charges": [1, 0], "further_charges_may_be_stable": true, "transition_levels": [{"charges": "+1/0", "above_valence_band_eV": 1.3, "below_conduction_band_eV": 0.02, "kind": "shallow donor"}]}, "ground_state": {"method": "r²SCAN", "program": "our DFT code", "energy_above_hull_meV_per_atom": 7, "magnetic_order": "none"}, "notes_on_the_results": {"notes": ["VASP then ran HSE06 on two of the defect's structures and on the perfect cell, with the atoms held. Those are the states that were stable in r²SCAN or might become so, and the hybrid hasn't tested any other charge. The valence-band top is the perfect cell's highest level, moved by r²SCAN's step from its k-point to the true top, and the gap of 1.3 eV is HSE06's by our DFT code. These values leave out spin–orbit coupling, which widens the ground state's gap by 0.03 eV.", "As the Fermi level rises through the gap, the defect's charge goes from +1 to 0. (+1/0) is shallow: no deeper state of its electron was found, and a hydrogen-like model with a calculated band mass of 0.2 free-electron masses binds it by roughly 0.019 eV. No negative state was found to be stable in the gap.", "Counting from the valence-band top, the study from r²SCAN's energies, in the same gap, has (+1/0) shallow, about 0.019 eV from the conduction-band bottom by a hydrogen-like model.", "At a charge of +1, it has 6 O at 2.18 to 2.22 Å, where Cd had 6 O at 2.30 to 2.38 Å.", "In HSE06 some of the charge is in a band at a charge of 0, so that state is left out.", "At a charge of −1 the extra electrons spread widely from each of the search's usual starting structures that settled in PBEsol, whose conduction band lies too low. So four distorted starting structures were relaxed again at a k-point where that band lies 0.92 eV higher. None gave a settled structure with those electrons localised in the gap. A DX centre isn't ruled out.", "These further numbers aren't settled. A state at a charge of 0 isn't counted, since some of the charge is in a band. If it is counted, then by HSE06's own states, at +1 and 0, (+1/0) lies 0.56 eV inside the conduction band. The energy of so spread an electron depends on the cell. At its one k-point, the perfect crystal's lowest empty level lies 0.91 eV above the conduction-band bottom, and the electron gains up to 0.16 eV by exchange with itself."]}, "run_times": {"this_property": ["Our DFT code, r²SCAN single point (6 atoms, 98 k-points): 15 s on 4 vCPUs (Intel Xeon).", "Our DFT code, HSE06 single point with band energies, 2 runs (6 atoms, 169 k-points): 24 s (bands at 1 k-point) and 40 s (bands at 3 k-points) on 16 vCPUs (AMD EPYC).", "Our DFT code, r²SCAN single point with band energies (6 atoms, 432 k-points, bands at 4 k-points): 6 s on 4 vCPUs (AMD EPYC).", "Our DFT code, r²SCAN DFPT Γ-point phonons, permittivity and Born charges with their ground state (6 atoms, 512 k-points, 1,352-point k-mesh for the density and further k-points of its own for the field's response): 15 min on 4 vCPUs (Intel Xeon Platinum 8488C).", "pydefect, finite-size charge corrections, 10 runs: 2 to 3 s each on 4 vCPUs, summing to 21 s.", "Its runs, timed or not, include those on the perfect crystal, and the semilocal search for the defect's structures."]}}